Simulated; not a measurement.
{"reaction": "[WO₂Cl₂(H₂O)₂] + e⁻ ⇌ [WOCl₂(OH)₂(H₂O)]⁻", "what": "Reduction of W(VI) with 2 × chloride, at a net charge of 0, to W(V), with no proton", "ligand": {"name": "chloride", "as_a_neutral_molecule": "HCl", "SMILES_without_its_movable_protons,_and_with_its_donors_numbered": "[Cl-:1]"}, "about": "An equilibrium in water at 25 °C and infinite dilution, of the sort that decides what wet etches, cleans and polishes dissolve and keep in solution. A complex here has one central atom, and is given in its lowest form found, with whatever number of bound waters that has. Ions and ligands are crossed to fill series, so many of these species would really precipitate, polymerise or react further, or form too slowly to be seen, and none of that is considered.", "series": ["Reduction of M(VI) with 2 × chloride, at a net charge of 0, to M(V), with no proton", "Reduction of W(VI) with 2 × L, at a net charge of 0, to W(V), with no proton", "Reduction of W(VI) with n × chloride, at a net charge of 0, to W(V), with no proton", "Reduction of W(VI) with 2 × chloride, at a net charge of q, to W(V), with no proton"], "method": {"solvent": "There are two models of the water, both inside a continuum. The fuller one gives each solute 12 explicit outer waters, beyond any that are bound to its centre. The other has no outer waters. The continuum has no hydrogen bonds, and hydrates small or highly charged ions too weakly, so without outer waters a reaction that neutralises charge is often too favourable by many powers of ten.", "structures": "The learned potential OrbMol-v2, with a cheap continuum and corrections from DFT, searched the number of bound waters, the donors, the protons' places, the shape and the conformation. The lowest forms were then relaxed in B3LYP-D4 by PySCF, in C-PCM water with SMD's radii, with def2-SVP on H to F, def2-TZVP on heavier atoms (less the main groups' f functions), and diffuse functions on N, chalcogens and halogens. They were ranked by their free energy in ωB97M-V, the main method, less 8 kJ/mol for each bound water, which is our estimate of its gain from outer waters. The lowest was given outer waters, as were any close second and any likely form with one or two more bound waters, which may last only among outer ones. The lowest of those was then taken, by that method and the potential's vibrations, or by DFT's own where those were in doubt. It's used in every method. The model with no outer waters uses the form from which that cluster was begun, which needn't be its own lowest. Except under its clusters, a species is described below as it is with no outer waters.", "outer_waters": "The learned potential searched about 250 arrangements of the outer waters on that form, and B3LYP-D4 relaxed the whole of the likeliest cluster in which the solute keeps its protons and ligands. Its vibrations are from one-sided differences of DFT's forces, less the potential's estimate of their anharmonic error. A solute X has the chemical potential of X(H₂O)₁₂, less that of (H₂O)₁₂ at a twelfth of the liquid's concentration. One minimum so stands for the liquid's many arrangements. Bound waters may come off as it relaxes, which leaves more than 12 outer ones, and those further ones are subtracted at water's own chemical potential. The solute's conformation isn't searched again among the waters, so it may keep an inner hydrogen bond that they would really open. A free ligand, or an ion with only water's ligands, usually has the mean of two or three independent searches. Any CCSD(T) value with outer waters is ωB97M-V's, plus what CCSD(T) changes in the reaction without them, in which each proton is for this counted as H₃O⁺ less H₂O. There is none if a species has another form among the waters.", "free_energies": "All methods share the terms for nuclear motion: a rigid rotor with B3LYP-D4's unscaled harmonic vibrations, from differences of its forces, with Grimme's free-rotor entropy for modes under about 100 cm⁻¹. Small imaginary wavenumbers, which waters' nearly free turns often give, count as real. The terms include the spin's multiplicity and the symmetry number, which for a complex and its clusters is that of its donors on the nearest ideal polyhedron, halved if it's chiral and its ligand isn't. A linear complex has the whole molecule's, if that is larger. Other forms, conformers and orbital degeneracy aren't counted. Solutes are at 1 mol/L, and water is the pure liquid.", "stand_ins": "So it searched again, with a closed-shell element standing in for the centre, for the outer waters of [WO₂Cl₂(H₂O)₂], and for the forms and outer waters of [WOCl₂(OH)₂(H₂O)]⁻. DFT relaxed both results with the real element, and the second was taken if it was clearly lower or a new form.", "energies": "Final energies are single points by PySCF, in the def2-TZVPD basis with density fitting, in SMD's continuum of water at 25 °C, with SMD18's radii for Br and I and at least 2 Å for each metal. Elements past Kr have def2's scalar-relativistic core potentials, and there is no other relativity, no spin–orbit coupling and no counterpoise correction. The second continuum is C-PCM, with 1.2 times the van der Waals radii (1.32 Å for H, and at least 2.4 Å for metals) and no surface tensions. The values in a vacuum are on the same structures. There most ions with two or more negative charges don't bind their last electrons, which only the basis holds in. Open shells are unrestricted. Several fillings of the centre's open shell were tried where its levels lie close.", "water": "With outer waters, a water molecule's chemical potential is the step from (H₂O)₁₂ to (H₂O)₁₃, by the means of about 16 searches of each. Without them, it's that of one molecule in the continuum, at 55.34 mol/L.", "protons": "With outer waters, the proton's chemical potential is calculated, as the step from (H₂O)₁₂ to H⁺(H₂O)₁₂. Without them it isn't calculated: its hydration free energy is −1112.5 kJ/mol, which Tissandier and colleagues derived from measurements (as given by Kelly, Cramer and Truhlar, J. Phys. Chem. B 111, 408).", "electrons": "The electron is at the standard hydrogen electrode, with H₂ gas at 1 bar calculated in the same method.", "properties": "Charges, spins and Wiberg's bond orders are of ωB97M-V's orbitals in SMD, in intrinsic atomic orbitals that are built on the free atoms' Hartree–Fock orbitals. The frontier levels are that calculation's too, where the lowest empty one is often a diffuse state, and the dipole is about the centre of mass.", "tests": "Of 464 species that were searched again with twice the starts, 13 came out over 14 kJ/mol lower with outer waters, which is 2.5 powers of ten in a constant, and 13 as much higher. The largest fall was 25 kJ/mol. Of 925 searches of outer waters on ions that had several, 1 ended over 25 kJ/mol above their middle one, or the lower of two. Such a stray is left out, but wouldn't be noticed in a complex with a ligand, which nearly always has only one. In 189 reactions with no outer waters, ωB97M-V/def2-QZVPPD was 2.9 kJ/mol from the main method on average (4.2% of their free energies' mean size). In 189 reactions with no outer waters, ωB97M-V by Psi4 was 0.9 kJ/mol from the main method on average (1.3% of their free energies' mean size).", "runs": "The runs below include those on rival forms, whose warnings needn't apply to the forms that are used."}, "results": [{"model": "with 12 outer waters", "equation": "[WO₂Cl₂(H₂O)₂] + e⁻ ⇌ [WOCl₂(OH)₂(H₂O)]⁻", "known_error": "Against 76 potentials that were measured, or follow from measured constants, ωB97M-V's values with 12 outer waters were 0.20 V off on average (34% of their mean size), with a mean error of +0.12. The other methods' average misses were: PBE0-D3(BJ) 0.19, r²SCAN-D4 0.31, CCSD(T) 0.08 (on 12). Between like-charged cases that differ only in the ion or the ligand, the 104 changes were off by 35% of their measured mean size, and 96% of the 83 of 0.2 V or more had the right sign. Within one oxidation state, the 46 changes were off by 14% of their measured mean size, and 100% of the 35 of 0.2 V or more had the right sign. The check of ωB97M-V, whose marks were 0.3 V, 50% and 85%, was passed. For the 5 with this case's charges, the mean error was +0.05, with a standard deviation of 0.33. For the 6 with this ligand, the mean error was +0.02, with a standard deviation of 0.19. Too few have this ion to give an error for those.", "scatter": "Independent searches of one solute's outer waters scatter by about 6 kJ/mol, which here is a standard deviation of about 0.08 in the value.", "standard potential against the hydrogen electrode, in V": {"ωB97M-V": 0.01, "PBE0-D3(BJ)": -0.05, "r²SCAN-D4": -0.24}, "agreement": "The 3 methods differ in sign, and span 0.25. They share the structures and the model of the water, whose errors aren't in that spread."}, {"model": "with no outer waters", "equation": "[WO₂Cl₂(H₂O)₂] + e⁻ ⇌ [WOCl₂(OH)₂(H₂O)]⁻", "known_error": "Against 76 potentials that were measured, or follow from measured constants, ωB97M-V's values with no outer waters were 0.47 V off on average (83% of their mean size), with a mean error of +0.43. The other methods' average misses were: PBE0-D3(BJ) 0.36, r²SCAN-D4 0.27, LC-ωPBE-D3(BJ) 0.44, CCSD(T) 0.29 (on 12). Between like-charged cases that differ only in the ion or the ligand, the 104 changes were off by 29% of their measured mean size, and 99% of the 83 of 0.2 V or more had the right sign. Within one oxidation state, the 46 changes were off by 18% of their measured mean size, and 100% of the 35 of 0.2 V or more had the right sign. The check of ωB97M-V, whose marks were 0.3 V, 50% and 85%, was missed. For the 5 with this case's charges, the mean error was +0.32, with a standard deviation of 0.23. For the 6 with this ligand, the mean error was +0.51, with a standard deviation of 0.38. Too few have this ion to give an error for those.", "standard potential against the hydrogen electrode, in V": {"ωB97M-V": 0.17, "PBE0-D3(BJ)": -0.08, "r²SCAN-D4": -0.27, "LC-ωPBE-D3(BJ)": 0.09}, "agreement": "The 4 methods differ in sign, and span 0.44, or 259% of ωB97M-V's value. They share the structures and the model of the water, whose errors aren't in that spread.", "in_another_continuum": {"ωB97M-V in C-PCM": 0.26}}], "free_energy's_parts_kJ_per_mol, with H₂ as the reductant": {"ωB97M-V energy in a vacuum": 1261.8, "ωB97M-V SMD solvation": -139.5, "the protons' cited hydration": -1112.5, "B3LYP-D4 nuclear motion, with spin and symmetry": -26.0, "total with no outer waters": -16.3, "ωB97M-V change to the model with outer waters": 15.7, "total with 12 outer waters": -0.6}, "species": [{"species": "[WO₂Cl₂(H₂O)₂]", "spin": "singlet", "coordination_number": 6, "shape": "distorted octahedral", "opposite_each_other": ["Cl and Cl", "H₂O and O", "H₂O and O"], "bonds_to_the_centre": [{"donor": "Cl", "B3LYP-D4_lengths_Å": [2.371, 2.376], "ωB97M-V_bond_orders": [0.68, 0.67]}, {"donor": "O", "B3LYP-D4_lengths_Å": [1.72, 1.72], "ωB97M-V_bond_orders": [1.78, 1.78]}, {"donor": "H₂O", "B3LYP-D4_lengths_Å": [2.3, 2.324], "ωB97M-V_bond_orders": [0.24, 0.22]}], "ωB97M-V_charges_e": {"W": 1.81, "Cl, on average": -0.45, "H₂O, on average": 0.16, "O, on average": -0.61}, "most_positive_proton": {"on": "O", "ωB97M-V_charge_e": 0.444, "B3LYP-D4_bond_length_Å": 0.972}, "ωB97M-V_levels_eV": {"highest filled": -10.863, "lowest empty": -0.39}, "ωB97M-V_dipole_D": 12.35, "ωB97M-V_SMD_solvation_energy_kJ_per_mol": -128.9, "B3LYP-D4_zero_point_energy_kJ_per_mol": 152.5, "symmetry_number": 2, "searched": {"relaxations by the learned potential": 264, "constitutions ranked by DFT": 14, "forms that DFT began to relax": 6}, "B3LYP-D4_harmonic_wavenumbers_cm⁻¹": "91 121 135 159 166 174 183 193 233 249 274 278 320 322 342 378 452 624 649 922 992 1579 1585 3727 3738 3802 3814", "B3LYP-D4_atoms_Å": "W 0.000 0.000 0.000; Cl 2.256 -0.684 0.294; Cl -2.173 -0.137 -0.938; O -0.402 -2.262 0.350; O 0.352 1.602 -0.520; O -0.428 0.196 1.654; O 0.466 -0.920 -2.056; H -0.099 -2.638 1.194; H 1.237 -1.501 -2.178; H -0.165 -2.907 -0.338; H -0.240 -1.271 -2.625", "its_clusters_with_outer_waters": [{"hydrogen_bonds_given_to_the_outer_waters": 4, "hydrogen_bonds_taken_from_them": 4, "ωB97M-V_charge_on_them_e": 0.21, "B3LYP-D4_bonds_to_the_centre_Å": {"Cl": [2.386, 2.402], "O": [1.722, 1.731], "H₂O": [2.23, 2.267]}, "ωB97M-V_chemical_potential_less_that_with_no_outer_waters_kJ_per_mol": 5.6}], "the_first_cluster's_B3LYP-D4_atoms_Å": "W 0.000 0.000 0.000; Cl 2.176 -0.038 -1.016; Cl -2.178 -0.721 0.656; O 0.507 -2.175 0.393; O -0.484 1.534 -0.616; O 0.568 0.356 1.596; O -0.569 -0.916 -1.952; H 0.156 -2.574 1.237; H -0.444 -1.893 -2.071; H 0.343 -2.828 -0.340; H -1.471 -0.666 -2.347; O 0.168 -3.490 -1.883; H 1.100 -3.487 -2.228; H -0.235 -4.340 -2.113; O -2.803 -0.210 -3.066; H -3.481 -0.902 -3.035; H -2.537 -0.137 -4.020; O 3.421 -5.240 0.974; H 3.258 -4.315 1.278; H 2.539 -5.613 0.824; O 5.449 -2.025 0.169; H 4.612 -2.094 0.688; H 5.381 -1.186 -0.311; O 4.685 -4.259 -1.328; H 4.237 -4.730 -0.587; H 5.077 -3.470 -0.884; O 2.370 -2.170 -5.208; H 2.552 -2.554 -4.317; H 1.896 -2.866 -5.689; O 1.698 -1.371 3.598; H 1.383 -0.653 3.014; H 1.000 -2.050 3.496; O 0.713 -0.083 -4.443; H 1.285 -0.831 -4.742; H 0.429 -0.329 -3.542; O 2.691 -2.976 -2.605; H 2.673 -2.121 -2.140; H 3.431 -3.488 -2.172; O 3.102 -2.549 1.491; H 2.334 -2.393 0.905; H 2.797 -2.158 2.343; O -1.762 0.063 -5.561; H -1.913 -0.697 -6.143; H -0.822 -0.026 -5.252; O -0.293 -3.203 2.731; H -0.147 -4.158 2.825; H -1.225 -3.062 2.964"}, {"species": "[WOCl₂(OH)₂(H₂O)]⁻", "spin": "doublet", "spins_tried": ["doublet"], "ωB97M-V_⟨S²⟩": 0.755, "coordination_number": 6, "shape": "distorted octahedral", "opposite_each_other": ["Cl and OH", "Cl and OH", "H₂O and O"], "bonds_to_the_centre": [{"donor": "Cl", "B3LYP-D4_lengths_Å": [2.447, 2.46], "ωB97M-V_bond_orders": [0.57, 0.55]}, {"donor": "O", "B3LYP-D4_lengths_Å": [1.721], "ωB97M-V_bond_orders": [1.79]}, {"donor": "OH", "B3LYP-D4_lengths_Å": [1.97, 1.972], "ωB97M-V_bond_orders": [0.71, 0.71]}, {"donor": "H₂O", "B3LYP-D4_lengths_Å": [2.428], "ωB97M-V_bond_orders": [0.18]}], "ωB97M-V_charges_e": {"W": 1.71, "Cl, on average": -0.58, "H₂O": 0.11, "OH, on average": -0.49, "O": -0.67}, "ωB97M-V_spin_on_the_centre": 0.96, "most_positive_proton": {"on": "O", "ωB97M-V_charge_e": 0.429, "B3LYP-D4_bond_length_Å": 0.972}, "ωB97M-V_levels_eV": {"highest filled": -7.796, "lowest empty": 0.51}, "ωB97M-V_dipole_D": 6.7, "ωB97M-V_SMD_solvation_energy_kJ_per_mol": -268.4, "B3LYP-D4_zero_point_energy_kJ_per_mol": 146.8, "symmetry_number": 1, "searched": {"relaxations by the learned potential": 264, "constitutions ranked by DFT": 16, "forms that DFT began to relax": 15}, "other_forms": [{"form": "[WOCl₂(OH)₂]⁻", "spin": "doublet", "shape": "trigonal bipyramidal", "donors": {"Cl": 2, "OH": 2, "O": 1}, "free_energy_above_it_with_no_outer_waters_kJ_per_mol": {"ωB97M-V": 3.3, "PBE0-D3(BJ)": -2.8, "r²SCAN-D4": 3.1, "LC-ωPBE-D3(BJ)": 1.6}}], "B3LYP-D4_harmonic_wavenumbers_cm⁻¹": "45 110 124 135 151 162 186 226 243 254 264 271 290 337 374 472 545 576 588 791 798 950 1573 3746 3757 3760 3823", "B3LYP-D4_atoms_Å": "W 0.000 0.000 0.000; Cl -0.520 -1.904 1.469; Cl 1.587 -1.323 -1.311; O -1.454 -1.291 -1.455; O -1.751 0.760 0.487; O -0.113 1.256 -1.517; O 1.119 0.766 1.059; H -2.215 0.282 1.193; H -2.377 -1.304 -1.152; H 0.520 1.088 -2.232; H -1.213 -2.222 -1.588", "its_clusters_with_outer_waters": [{"hydrogen_bonds_given_to_the_outer_waters": 4, "hydrogen_bonds_taken_from_them": 5, "ωB97M-V_charge_on_them_e": -0.02, "B3LYP-D4_bonds_to_the_centre_Å": {"Cl": [2.479, 2.482], "O": [1.723], "OH": [1.963, 1.97], "H₂O": [2.346]}, "ωB97M-V_chemical_potential_less_that_with_no_outer_waters_kJ_per_mol": 14.2}], "the_first_cluster's_B3LYP-D4_atoms_Å": "W 0.000 0.000 0.000; Cl 0.189 -1.881 1.608; Cl 1.701 -1.022 -1.486; O -1.268 -1.625 -1.121; O -1.705 0.486 0.858; O -0.630 1.128 -1.478; O 1.134 1.015 0.808; H -1.965 0.074 1.715; H -2.249 -1.588 -0.973; H -0.310 0.989 -2.400; H -1.025 -2.577 -0.959; O -3.912 -1.806 -0.524; H -3.660 -2.236 0.335; H -4.373 -2.487 -1.036; O -2.785 1.963 -4.607; H -2.938 2.154 -3.644; H -3.427 1.273 -4.833; O -5.186 1.012 2.502; H -4.940 1.001 1.542; H -6.019 0.521 2.556; O -0.704 -4.259 -0.884; H 0.189 -4.400 -0.533; H -0.664 -4.523 -1.840; O -4.192 0.912 -0.051; H -3.250 0.848 0.266; H -4.355 -0.011 -0.341; O -2.902 2.518 -1.954; H -2.048 2.064 -1.728; H -3.553 2.028 -1.407; O -2.892 -2.933 1.740; H -2.879 -3.889 1.488; H -1.958 -2.656 1.651; O -0.440 -1.938 -3.783; H 0.498 -1.897 -3.525; H -0.892 -1.763 -2.925; O -2.929 -0.461 3.211; H -3.111 -1.374 2.922; H -3.767 0.028 3.037; O -0.653 -4.700 -3.565; H -1.495 -5.023 -3.921; H -0.631 -3.738 -3.784; O -0.240 0.876 -4.239; H -0.357 -0.096 -4.258; H -1.134 1.240 -4.440; O -2.582 -5.472 0.734; H -3.330 -5.767 0.192; H -1.919 -5.125 0.090"}], "run_times": ["a search by a learned potential (OrbMol-v2, with a cheap continuum), with single points by B3LYP-D4 in C-PCM water in PySCF, 2 runs (3 to 14 atoms): 18 to 136 s each on 8 vCPUs (AMD EPYC).", "relaxation of the likeliest forms by B3LYP-D4 in C-PCM water, in PySCF, 4 runs (11 to 14 atoms): 114 to 426 s each on 8 vCPUs (AMD EPYC).", "a search by a learned potential (OrbMol-v2, with a cheap continuum), with single points and forces by B3LYP-D4 in C-PCM water in PySCF, 2 runs (14 atoms): 164 to 310 s each on 8 vCPUs (AMD EPYC).", "relaxation of the likeliest forms by B3LYP-D4 in C-PCM water, in PySCF (3 atoms): 17 s on 4 vCPUs (AMD EPYC).", "vibrations by B3LYP-D4 in C-PCM water, in PySCF, 3 runs (2 to 8 atoms): 5 to 259 s each on 4 vCPUs (AMD EPYC).", "def2-TZVPD single points in PySCF, in four functionals in SMD water, and in ωB97M-V also in C-PCM and a vacuum, 11 runs (2 to 11 atoms): 5 to 518 s each on 4 vCPUs (AMD EPYC, Intel Xeon).", "vibrations by B3LYP-D4 in C-PCM water, in PySCF, 3 runs (11 atoms): 153 to 184 s each on 16 vCPUs (AMD EPYC, Intel Xeon).", "a search for forms with more bound waters by a learned potential (OrbMol-v2, with a cheap continuum), with single points by B3LYP-D4 in C-PCM water in PySCF (14 atoms): 43 s on 8 vCPUs (AMD EPYC).", "a search of outer waters by a learned potential (OrbMol-v2, with a cheap continuum), 2 runs (47 atoms): 744 to 878 s each on 32 vCPUs (AMD EPYC).", "relaxation with outer waters by B3LYP-D4 in C-PCM water, in PySCF, 4 runs (47 atoms): 717 to 1,436 s each on 16 vCPUs (AMD EPYC).", "a search of outer waters by a learned potential (OrbMol-v2, with a cheap continuum), with a closed-shell stand-in for the centre, 2 runs (47 atoms): 1,066 to 1,229 s each on 32 vCPUs (AMD EPYC).", "vibrations with outer waters by B3LYP-D4 in C-PCM water, in PySCF, 5 runs (47 atoms): 1,298 to 1,818 s each on 32 vCPUs (AMD EPYC, Intel Xeon).", "def2-TZVPD single points in PySCF, in three functionals in SMD water, 2 runs (47 atoms): 963 to 1,314 s each on 16 vCPUs (AMD EPYC, Intel Xeon).", "a search by a learned potential (OrbMol-v2, with a cheap continuum and a closed-shell stand-in for the centre), with single points and forces by B3LYP-D4 in C-PCM water in PySCF (14 atoms): 312 s on 8 vCPUs (Intel Xeon).", "relaxation by B3LYP-D4 in C-PCM water, in PySCF (2 atoms): 17 s on 4 vCPUs (AMD EPYC)."]}